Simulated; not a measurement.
{"formula": "BiOBr", "space_group": "P4/nmm", "property": "relaxed structure and ground state", "method": {"name": "HSEsol", "program": "dft", "in_general": "The crystal is relaxed with density functional theory in a plane-wave PAW code, using HSEsol, a hybrid of PBEsol with a quarter of exact exchange at short range, with spin. DFT starts from a learned potential's guess (PET-MAD or PET-OMat) where that lies near the starting structure, and from the starting structure too where the guess goes far. A few collinear magnetic orders are tried wherever a moment survives, and the relaxation keeps the starting symmetry unless such an order lowers it. All this is at 0 K, for perfectly ordered crystals, without zero-point energy, spin–orbit coupling, a Hubbard U or long-range dispersion forces. Here r²SCAN relaxes each crystal first and searches its magnetic orders. HSEsol then relaxes it again on a coarser k-mesh, and its energy is corrected to the usual mesh by the change that r²SCAN shows between the two. In HSE06, where we tested it, that leaves an error of about 2 meV per atom in an insulator, and up to 20 in a metal. Where both functionals give a crystal no moments and a gap of over 0.15 eV, and r²SCAN shows that the coarser mesh displaces its structure, that is corrected in the same way.", "caveats": ["Spin–orbit coupling, which is left out, may narrow this gap. In our tests on 266 insulators with bismuth, pooled over methods from PBE and r²SCAN to hybrids and G₀W₀, it took 0.45 eV off the gap in the median, and up to 1.7.", "HSEsol keeps HSE06's screening length, which HSE06's authors chose partly by its agreement with 13 solids' measured band gaps, and this crystal may have been among them."]}, "structure": {"origin_choice": 2, "cell": {"a": 3.877, "c": 8.388}, "sites": [["Bi", "2c", 0.25, 0.25, 0.1473], ["O", "2a", 0.75, 0.25, 0], ["Br", "2c", 0.25, 0.25, 0.6677]], "relaxed_in": "HSEsol", "starting_structure": "a measured one from the Crystallography Open Database", "before_relaxation": {"space_group": "P4/nmm", "origin_choice": 2, "cell": {"a": 3.916, "c": 8.077}, "sites": [["Bi", "2c", 0.25, 0.25, 0.154], ["O", "2a", 0.75, 0.25, 0], ["Br", "2c", 0.25, 0.25, 0.653]]}}, "values": {"volume_Å3_per_atom": 21.02, "density_g_per_cm3": 8.03, "formation_energy_eV_per_atom": -1.162, "band_gap_eV": 3.05, "least_direct_gap_eV": 3.39, "magnetic_order": "none"}, "measured": ["Measured at an unlisted temperature: a = 3.916 Å and c = 8.077 Å (Wyckoff, Crystal Structures, volume 1, 1963; COD 9009161). The relaxed volume is 1.8% larger. In the measured cell, the relaxed fractional coordinates put every atom within 0.12 Å of its measured place."], "notes_on_the_results": {"notes": ["Relaxed BiOBr: space group P4/nmm, 6 atoms in the primitive cell, 21.02 Å³ per atom, 8.03 g/cm³", "Neighbours: Bi has 4 O at 2.30 Å and 4 Br at 3.15 Å [BiO₄Br₄ square antiprism]. O has 4 Bi at 2.30 Å. Br has 4 Bi at 3.15 Å. The shortest Bi–Bi distance is 3.69 Å.", "The strongest bonds, judged by their lengths, form layers, and the shortest contact between those is Br–Br at 3.93 Å.", "Formation energy: −1.162 eV per atom, from rhombohedral Bi (space group R-3m), O₂ molecules and solid Br₂ (space group Cmce).", "Magnetism: no moments.", "r²SCAN had relaxed the crystal to 21.94 Å³ per atom.", "Band gap (HSEsol): 3.05 eV, indirect, from a point near k = (0.38, 0, 0.5) to Z. The least direct gap is 3.39 eV, at Z. Spin–orbit coupling, which is left out, may narrow this gap. In our tests on 266 insulators with bismuth, pooled over methods from PBE and r²SCAN to hybrids and G₀W₀, it took 0.45 eV off the gap in the median, and up to 1.7. On this structure r²SCAN's gap is 2.65 eV, and its least direct gap is 2.96 eV. Here k is in the reciprocal axes of the conventional cell."]}, "run_times": {"this_calculation": ["r²SCAN single point, 3 runs (6 atoms): from 1 s (75 k-points) to 5 s (64 k-points, spin-polarised) on 4 vCPUs (AMD EPYC), summing to 10 s.", "r²SCAN relaxation, 2 runs (6 atoms): 10 s (294 k-points, 4 steps) and 12 s (64 k-points, 8 steps) on 4 vCPUs (AMD EPYC).", "HSEsol relaxation (6 atoms, 75 k-points, 8 steps): 68 s on 16 vCPUs (AMD EPYC).", "r²SCAN single point with band energies, 2 runs (6 atoms, 72 k-points): 4 s (bands at 71 k-points) and 4 s (bands at 17 k-points) on 4 vCPUs (AMD EPYC).", "HSEsol single point with band energies (6 atoms, 72 k-points, bands at 1 k-point): 13 s on 16 vCPUs (AMD EPYC).", "Together these used 24 vCPU-minutes."]}}